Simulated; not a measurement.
{"material": "amorphous SiO₂/largely crystalline HfO₂ with an oxide layer of 50% Mg and 50% Sm", "family": "dipole layers between amorphous silica and largely crystalline hafnia", "design": {"dopant": "Mg", "codopant": "Sm", "share": 50}, "added_cations_1e14_per_cm2": {"Mg": 3.63, "Sm": 3.63}, "method": "Learned potentials made this structure. NEP89 quenched the two films, and PET-MAD relaxed them, and then, with every mass set to 25 u, melted the middle of the stack at 5000 K, held it at 3200 K for 4.5 ps, cooled it to 1400 K in 9 ps and then to 100 K, and relaxed it. r²SCAN in our DFT code at 500 eV (PAW, Γ point, dipole correction) then relaxed it for up to 12 steps, towards 0.12 eV/Å. Atoms tagged 0 stayed where the potentials put them, and those tagged 2 moved as one body. The undoped stacks' and crystalline oxides' values were calculated beforehand in our DFT code, with the same PAW files. A threshold shift is the vacuum step of a blank, which is the same stack with a layer of HfO₂, less this stack's. The learned potential is poor for open 4f shells, so it melted Y in place of Sm, and only the DFT relaxation tells the two apart. There Sm is trivalent, with its 4f electrons held in the core, so their levels are left out of the gap.", "check_against_measurements": "This method missed its check: for six elements, differences between mean shifts were 0.32 V off, where 0.25 was allowed and predicting no change gives 0.44. That supports a large change's direction, and not its size. The other quantities are unchecked. No measured shift was compared for Sm.", "limits": "There is no silicon channel, gate metal or fixed charge, and the layer was put at the interface by hand. The potentials have no explicit long-range electrostatics. PET-MAD's energies favour large dipoles more than r²SCAN's do, so it probably exaggerates differences between layers. The slab's free faces can set its gap. The melt's height is fixed by an assumed volume for each oxide, which the added thickness mostly repeats.", "note": "This is one small glass. Its step scatters from glass to glass by 0.6 to 1.2 V, depending on the layer, so only the mean of many is a prediction. A state's shares are as our DFT code divides it among the atoms, and another division would give other shares.", "caution": "Some of these results are doubtful; see the notes after them.", "zero_of_the_shifts": "The blank only adds HfO₂ to HfO₂, which should shift nothing, yet its vacuum step lies 0.26 ± 0.05 V from that of the stack with no layer, for an unknown cause. So the zero of these shifts is unsure by about that much, and those from the blank were mostly more negative than the measured ones.", "threshold_shift_of_all_cells_V": {"mean": -0.436, "standard_error": 0.072, "cells": 128, "mean_from_the_stack_with_no_layer": -0.172}, "r2SCAN": {"vacuum_step_hafnia_less_silica_eV": -1.958, "slab_gap_eV": 3.794, "highest_filled_state_shares": {"Si": 0.03, "O": 0.95, "Hf": 0.01, "Sm": 0.01, "Mg": 0.01}, "lowest_empty_state_shares": {"Si": 0.0, "O": 0.41, "Hf": 0.58, "Sm": 0.01, "Mg": 0.0}, "threshold_shift_V": 0.479, "largest_force_left_eV_per_angstrom": 0.046, "dopants": {"Mg": {"effective_coordination_number": 4.06, "oxygen_bond_angstrom": 2.014, "share_of_its_oxygens_on_Si": 0.69, "share_of_its_oxygens_on_Hf": 0.38}, "Sm": {"effective_coordination_number": 4.7, "oxygen_bond_angstrom": 2.297, "share_of_its_oxygens_on_Si": 0.58, "share_of_its_oxygens_on_Hf": 0.58}}, "Si_O_Si_bridges": 39, "oxygens_on_one_Si": 18, "O_O_bonds": 0}, "structure_from_the_learned_potentials": {"cell_angstrom": [10.5, 10.5, 29.0], "elements": "Si O Si O O O O O O Si O O Si O O O Si O O O Si O O O Si O O O O O Si O Si Si Si Si Si Si O O O O O Si Si O O O Si O O Si O Si Si O O Si O Si O O O O Si O O O O O Si O O Hf O O O O O O O O Hf Hf O Hf O O Hf O O O O O O O O O Hf Hf Hf Hf Hf Hf Hf O Hf O O O O O Hf Hf Hf Hf O O O Hf O O O Hf O O O Hf O O O O O Hf Hf O O O O Hf O Hf O O Sm Sm O Mg Mg O O Sm O Mg O Sm O O O O O Mg", "tags": "001010011000010001111111000001010000111000110110110101100110010001101110211221221112112121212112221212111221111211212211222211222212122112121221111111111111111111", "positions_angstrom": [[4.132, 8.754, 6.044], [2.688, 8.373, 5.342], [2.947, 2.149, 14.639], [7.721, 10.191, 6.405], [0.858, 6.397, 12.988], [3.812, 10.216, 6.652], [1.936, 1.716, 6.162], [4.014, 3.064, 10.261], [7.103, 8.598, 16.422], [5.612, 3.394, 6.756], [0.353, 2.418, 8.252], [10.269, 0.332, 6.758], [8.254, 7.881, 8.579], [9.563, 3.11, 10.376], [8.756, 3.938, 8.014], [3.432, 5.638, 8.462], [9.342, 2.672, 8.846], [1.459, 2.099, 10.632], [8.963, 2.174, 15.819], [6.665, 2.988, 10.85], [6.047, 9.836, 16.283], [5.699, 5.313, 10.047], [7.367, 3.943, 13.794], [3.534, 7.908, 9.882], [0.407, 1.832, 6.714], [3.043, 1.366, 8.432], [9.001, 9.326, 8.562], [4.945, 4.82, 6.332], [0.233, 7.231, 5.663], [1.33, 9.889, 12.635], [9.237, 6.753, 6.102], [3.726, 8.952, 12.442], [8.638, 3.799, 6.387], [2.546, 6.866, 9.087], [3.883, 5.871, 6.907], [1.753, 7.31, 6.189], [4.051, 7.739, 11.417], [7.146, 5.569, 13.717], [3.362, 0.589, 11.058], [9.83, 2.774, 5.886], [2.514, 5.866, 6.012], [5.71, 3.415, 8.36], [8.067, 4.59, 16.513], [9.437, 3.606, 16.366], [7.04, 8.724, 6.186], [7.302, 5.648, 12.048], [2.216, 1.473, 16.011], [8.46, 1.379, 8.368], [5.547, 3.649, 9.955], [10.046, 3.27, 12.688], [4.424, 7.41, 6.932], [1.712, 5.992, 11.67], [5.634, 8.903, 5.382], [6.607, 6.413, 10.799], [0.454, 3.147, 11.357], [9.16, 6.843, 7.725], [8.917, 5.226, 5.674], [2.983, 1.821, 10.044], [7.792, 7.18, 9.96], [3.354, 1.25, 6.863], [6.888, 8.104, 7.708], [1.376, 6.565, 10.172], [7.098, 3.296, 6.09], [4.581, 2.198, 6.352], [8.854, 0.055, 7.518], [2.022, 3.108, 13.84], [4.415, 2.639, 15.04], [1.863, 7.658, 7.809], [1.439, 4.43, 11.441], [5.647, 7.558, 11.422], [2.856, 10.354, 12.421], [8.114, 7.74, 5.439], [9.228, 1.491, 23.604], [6.893, 1.454, 18.424], [8.201, 5.04, 20.01], [6.419, 1.488, 23.654], [9.229, 4.993, 23.601], [8.411, 6.442, 14.172], [1.489, 3.239, 21.842], [3.984, 8.489, 23.605], [5.58, 6.671, 17.834], [0.248, 5.061, 19.428], [1.611, 8.504, 17.975], [0.023, 10.238, 23.23], [8.119, 3.098, 18.435], [4.127, 3.314, 19.464], [3.979, 1.496, 23.6], [5.426, 4.923, 19.682], [7.856, 1.49, 22.131], [5.333, 1.477, 19.656], [4.02, 6.738, 21.645], [0.367, 10.375, 17.707], [9.234, 8.491, 23.604], [2.673, 3.413, 18.023], [0.268, 6.885, 17.513], [3.976, 4.993, 23.605], [6.418, 4.989, 23.655], [4.014, 3.246, 21.645], [6.969, 4.89, 18.352], [5.273, 6.74, 23.231], [6.85, 8.345, 18.511], [2.607, 4.991, 22.129], [9.701, 3.35, 19.612], [9.66, 6.739, 19.533], [4.154, 6.637, 19.528], [6.739, 3.24, 21.841], [0.026, 6.74, 23.226], [2.587, 5.463, 15.734], [8.245, 10.329, 18.022], [8.088, 1.282, 20.075], [0.202, 1.58, 19.606], [9.265, 3.238, 21.647], [1.504, 5.091, 17.262], [1.683, 1.531, 18.043], [7.856, 4.99, 22.13], [4.17, 10.186, 19.533], [9.268, 10.238, 21.647], [1.169, 4.99, 23.652], [5.659, 10.061, 17.94], [9.592, 10.307, 19.522], [1.168, 1.489, 23.658], [6.425, 8.491, 23.656], [6.742, 10.239, 21.839], [5.268, 3.24, 23.228], [5.336, 8.411, 19.816], [5.747, 3.222, 17.734], [6.744, 6.741, 21.844], [5.276, 10.238, 23.229], [1.492, 10.24, 21.842], [4.019, 10.236, 21.648], [8.177, 8.528, 20.013], [9.268, 6.741, 21.644], [0.088, 3.245, 17.584], [2.611, 8.491, 22.131], [2.605, 1.49, 22.131], [2.847, 1.465, 19.85], [2.972, 5.002, 20.061], [1.495, 6.742, 21.837], [0.184, 8.514, 19.525], [0.019, 3.238, 23.231], [2.938, 10.248, 17.889], [7.86, 8.49, 22.132], [1.175, 8.488, 23.654], [2.816, 8.529, 19.873], [6.414, 2.964, 15.436], [0.825, 8.393, 14.034], [3.235, 0.657, 13.829], [9.325, 0.19, 16.267], [0.7, 4.458, 13.864], [8.141, 6.741, 18.15], [10.469, 4.716, 15.687], [4.219, 6.865, 15.832], [4.767, 9.232, 15.56], [3.095, 10.196, 15.735], [2.128, 8.493, 15.863], [8.885, 7.138, 16.036], [9.73, 9.014, 15.289], [5.801, 5.945, 14.57], [3.262, 6.414, 11.988], [2.86, 6.772, 17.951], [6.665, 0.807, 16.049], [8.113, 3.518, 11.979]]}, "structure_after_r2SCAN": {"cell_angstrom": [10.5, 10.5, 29.0], "elements": "Si O Si O O O O O O Si O O Si O O O Si O O O Si O O O Si O O O O O Si O Si Si Si Si Si Si O O O O O Si Si O O O Si O O Si O Si Si O O Si O Si O O O O Si O O O O O Si O O Hf O O O O O O O O Hf Hf O Hf O O Hf O O O O O O O O O Hf Hf Hf Hf Hf Hf Hf O Hf O O O O O Hf Hf Hf Hf O O O Hf O O O Hf O O O Hf O O O O O Hf Hf O O O O Hf O Hf O O Sm Sm O Mg Mg O O Sm O Mg O Sm O O O O O Mg", "tags": "001010011000010001111111000001010000111000110110110101100110010001101110211221221112112121212112221212111221111211212211222211222212122112121221111111111111111111", "positions_angstrom": [[4.132, 8.754, 6.044], [2.688, 8.373, 5.342], [3.292, 1.892, 14.626], [7.721, 10.191, 6.405], [1.147, 6.119, 13.0], [3.812, 10.216, 6.652], [1.936, 1.716, 6.162], [4.16, 2.929, 10.325], [7.587, 8.267, 16.413], [5.612, 3.394, 6.756], [0.353, 2.418, 8.252], [10.269, 0.332, 6.758], [8.254, 7.881, 8.579], [9.684, 3.035, 10.376], [8.756, 3.938, 8.014], [3.432, 5.638, 8.462], [9.342, 2.672, 8.846], [1.595, 1.884, 10.623], [9.518, 1.886, 15.809], [6.86, 2.889, 10.73], [6.584, 9.546, 16.29], [5.783, 5.223, 10.115], [7.688, 3.69, 13.658], [3.578, 7.883, 9.867], [0.407, 1.832, 6.714], [3.043, 1.366, 8.432], [9.001, 9.326, 8.562], [4.945, 4.82, 6.332], [0.233, 7.231, 5.663], [1.457, 9.906, 12.534], [9.237, 6.753, 6.102], [3.701, 8.721, 12.445], [8.638, 3.799, 6.387], [2.546, 6.866, 9.087], [3.883, 5.871, 6.907], [1.753, 7.31, 6.189], [4.144, 7.59, 11.357], [7.552, 5.324, 13.655], [3.581, 0.441, 11.007], [9.83, 2.774, 5.886], [2.514, 5.866, 6.012], [5.71, 3.415, 8.36], [8.554, 4.276, 16.506], [9.945, 3.31, 16.391], [7.04, 8.724, 6.186], [7.487, 5.573, 12.021], [2.622, 1.19, 16.014], [8.46, 1.379, 8.368], [5.657, 3.566, 9.96], [10.317, 3.039, 12.674], [4.424, 7.41, 6.932], [1.881, 5.787, 11.602], [5.634, 8.903, 5.382], [6.718, 6.331, 10.82], [0.621, 2.973, 11.292], [9.16, 6.843, 7.725], [8.917, 5.226, 5.674], [3.128, 1.702, 10.045], [7.841, 7.15, 9.957], [3.354, 1.25, 6.863], [6.888, 8.104, 7.708], [1.427, 6.523, 10.213], [7.098, 3.296, 6.09], [4.581, 2.198, 6.352], [8.854, 0.055, 7.518], [2.375, 2.892, 13.864], [4.798, 2.288, 15.006], [1.863, 7.658, 7.809], [1.606, 4.254, 11.267], [5.74, 7.478, 11.429], [3.01, 10.239, 12.352], [8.114, 7.74, 5.439], [9.874, 1.168, 23.614], [7.472, 1.136, 18.44], [8.806, 4.708, 20.02], [7.065, 1.166, 23.664], [9.875, 4.67, 23.611], [8.917, 6.049, 14.057], [2.135, 2.917, 21.852], [4.63, 8.167, 23.615], [6.155, 6.355, 17.893], [0.833, 4.733, 19.461], [2.176, 8.203, 17.988], [0.669, 9.915, 23.24], [8.677, 2.787, 18.419], [4.724, 2.993, 19.463], [4.625, 1.173, 23.61], [6.027, 4.607, 19.734], [8.502, 1.168, 22.141], [5.95, 1.14, 19.689], [4.666, 6.416, 21.655], [0.913, 10.049, 17.732], [9.881, 8.169, 23.614], [3.224, 3.079, 18.052], [0.842, 6.576, 17.565], [4.622, 4.67, 23.615], [7.064, 4.666, 23.665], [4.66, 2.924, 21.655], [7.53, 4.59, 18.392], [5.919, 6.417, 23.241], [7.441, 8.043, 18.523], [3.254, 4.668, 22.139], [10.266, 3.027, 19.611], [10.26, 6.425, 19.535], [4.75, 6.332, 19.541], [7.385, 2.918, 21.851], [0.672, 6.417, 23.236], [3.109, 5.131, 15.775], [8.788, 9.974, 18.047], [8.716, 0.988, 20.069], [0.799, 1.27, 19.611], [9.911, 2.916, 21.657], [2.042, 4.775, 17.292], [2.252, 1.217, 18.072], [8.502, 4.668, 22.14], [4.755, 9.875, 19.538], [9.914, 9.916, 21.657], [1.815, 4.668, 23.662], [6.198, 9.739, 17.942], [10.183, 9.979, 19.524], [1.815, 1.166, 23.668], [7.071, 8.169, 23.666], [7.388, 9.916, 21.848], [5.914, 2.918, 23.238], [5.956, 8.114, 19.844], [6.262, 2.911, 17.797], [7.39, 6.419, 21.854], [5.922, 9.916, 23.239], [2.138, 9.918, 21.852], [4.665, 9.914, 21.658], [8.792, 8.209, 20.021], [9.915, 6.419, 21.654], [0.616, 2.969, 17.589], [3.257, 8.168, 22.141], [3.251, 1.168, 22.141], [3.463, 1.149, 19.874], [3.583, 4.686, 20.062], [2.141, 6.419, 21.846], [0.791, 8.199, 19.563], [0.665, 2.916, 23.241], [3.501, 9.969, 17.894], [8.507, 8.168, 22.142], [1.822, 8.166, 23.664], [3.435, 8.222, 19.883], [6.848, 2.685, 15.424], [1.315, 8.23, 13.929], [3.505, 0.409, 13.788], [9.849, -0.092, 16.264], [0.991, 4.188, 13.844], [8.708, 6.416, 18.18], [10.933, 4.477, 15.727], [4.714, 6.645, 15.868], [5.29, 9.064, 15.515], [3.601, 9.959, 15.738], [2.658, 8.231, 15.89], [9.432, 6.754, 15.984], [10.23, 8.745, 15.297], [6.303, 5.691, 14.62], [3.449, 6.188, 11.836], [3.419, 6.47, 17.985], [7.244, 0.507, 16.097], [8.332, 3.286, 11.88]]}, "notes_on_the_results": {"known_limit": "Where our DFT code holds a lanthanide's 4f shell in the core, it uses pslibrary's PAW files with an added f projector. That projector was set by agreement with VASP, so a repeat in VASP isn't wholly independent. "}, "run_times": ["melt and quench of 2 cells with the learned potential PET-MAD, 64 runs (162 atoms): 2,073 to 5,385 s each on 4 vCPUs (AMD EPYC, Intel Xeon).", "r²SCAN relaxation in our DFT code, 128 runs (162 atoms): 126 to 837 s each on 16 vCPUs (AMD EPYC, Intel Xeon).", "HSE06 single point in our DFT code, 4 runs (162 atoms): 454 to 574 s each on 16 vCPUs (AMD EPYC)."]}